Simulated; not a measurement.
{"material": "amorphous SiO₂/largely crystalline HfO₂ with an oxide layer of 50% In and 50% Li, at 3.6×10¹⁴ cations/cm²", "family": "thinner and thicker dipole layers between amorphous silica and largely crystalline hafnia", "design": {"dopant": "Li", "codopant": "In", "share": 50, "cations": 4}, "added_cations_1e14_per_cm2": {"In": 1.81, "Li": 1.81}, "method": "Learned potentials made this structure. NEP89 quenched the two films, and PET-MAD relaxed them, and then, with every mass set to 25 u, melted the middle of the stack at 5000 K, held it at 3200 K for 4.5 ps, cooled it to 1400 K in 9 ps and then to 100 K, and relaxed it. r²SCAN at 500 eV (PAW, Γ point, dipole correction) then relaxed it for up to 12 steps, towards 0.12 eV/Å. Atoms tagged 0 stayed where the potentials put them, and those tagged 2 moved as one body. The undoped stacks' and crystalline oxides' values were calculated beforehand in the DFT code, with the same PAW files. A threshold shift is the vacuum step of a blank, which is the same stack with a layer of HfO₂, less this stack's. The blank's layer has as many cations as this one. What HSE06 adds to the blank is taken from a blank with eight. No cell was tested for whether bonds still join the silica to the hafnia.", "check_against_measurements": "At this dose the method failed its check. With La, Al and Y, mean shifts from the blank were 0.165 V off, where predicting no shift gives 0.166, though the three came out in the measured order. From the stack with no layer, which wasn't the check's zero, they were 0.05 V off. The measured values were interpolated or scaled from other doses, and the other elements and quantities are unchecked at this one. No measured shift was compared for In. No measured shift was compared for Li.", "limits": "There is no silicon channel, gate metal or fixed charge, and the layer was put at the interface by hand. The potentials have no explicit long-range electrostatics. PET-MAD's energies favour large dipoles more than r²SCAN's do, so it probably exaggerates differences between layers. The slab's free faces can set its gap. The melt's height is fixed by an assumed volume for each oxide, which the added thickness mostly repeats.", "note": "This is one small glass. Its step scatters from glass to glass by 0.6 to 1.2 V, depending on the layer, so only the mean of many is a prediction. A state's shares are as the DFT code divides it among the atoms, and another division would give other shares.", "zero_of_the_shifts": "The blank only adds HfO₂ to HfO₂, which should shift nothing, yet its vacuum step lies 0.21 ± 0.05 V from that of the stack with no layer, for an unknown cause. So the zero of these shifts is unsure by about that much, and those from the blank were mostly more negative than the measured ones.", "threshold_shift_of_all_cells_V": {"mean": -0.477, "standard_error": 0.083, "cells": 128, "mean_from_the_stack_with_no_layer": -0.264}, "r2SCAN": {"vacuum_step_hafnia_less_silica_eV": 0.336, "slab_gap_eV": 2.525, "highest_filled_state_shares": {"O": 0.96, "Si": 0.0, "Hf": 0.04, "Li": 0.0, "In": 0.0}, "lowest_empty_state_shares": {"O": 0.52, "Si": 0.06, "Hf": 0.02, "Li": 0.02, "In": 0.39}, "threshold_shift_V": -1.679, "largest_force_left_eV_per_angstrom": 0.058, "dopants": {"In": {"effective_coordination_number": 3.59, "oxygen_bond_angstrom": 2.074, "share_of_its_oxygens_on_Si": 0.75, "share_of_its_oxygens_on_Hf": 0.38}, "Li": {"effective_coordination_number": 2.95, "oxygen_bond_angstrom": 1.941, "share_of_its_oxygens_on_Si": 0.67, "share_of_its_oxygens_on_Hf": 0.5}}, "Si_O_Si_bridges": 42, "oxygens_on_one_Si": 12, "O_O_bonds": 0}, "structure_from_the_learned_potentials": {"cell_angstrom": [10.5, 10.5, 27.0], "elements": "O O O O O Si Si O Si Si Si O Si Si O O O Si O Si Si O O Si Si Si O O O O O Si O O O O O O O O Si O O O Si O O O O O O O O Si O O O Si Si O Si Si Si O Si O Si O O O O O Hf O O O Hf O Hf O O O O O O O Hf O O O Hf Hf O O O O Hf O O O O O O Hf Hf O Hf O Hf O O Hf O O Hf Hf O O Hf O Hf O Hf O Hf O Hf O O Hf O Hf O O Hf O O O O O O O Hf Hf O Li O Li O In O In", "tags": "10101100000011110010110100110001001100111010000101011100101101001011011021122222121211221221222121211111111222211122211221121112221212122121121111111111", "positions_angstrom": [[9.599, 7.443, 10.168], [6.463, 9.793, 5.165], [8.17, 6.285, 12.061], [7.145, 3.904, 5.546], [5.352, 6.131, 11.979], [9.45, 0.755, 8.982], [5.062, 9.721, 6.003], [4.737, 3.018, 6.089], [2.286, 0.317, 6.083], [1.471, 7.931, 7.352], [6.609, 5.971, 8.438], [3.157, 4.156, 7.819], [1.735, 6.465, 11.442], [9.441, 6.073, 11.057], [1.332, 8.202, 8.896], [2.851, 6.43, 12.574], [5.326, 6.929, 8.064], [5.747, 4.28, 6.281], [1.349, 8.073, 11.273], [3.699, 2.698, 7.279], [0.305, 8.535, 10.086], [8.518, 1.561, 13.627], [3.79, 0.089, 5.447], [4.178, 5.587, 12.982], [8.681, 3.822, 6.114], [6.807, 9.943, 8.432], [3.745, 4.024, 12.712], [1.969, 10.327, 15.678], [4.597, 8.189, 5.893], [6.177, 4.528, 7.832], [0.676, 4.201, 8.458], [3.807, 1.76, 9.985], [8.748, 3.639, 7.734], [8.982, 10.395, 5.226], [0.307, 5.821, 11.902], [6.802, 5.798, 9.988], [1.889, 9.407, 6.794], [8.011, 6.479, 7.717], [9.81, 2.191, 9.652], [10.168, 10.024, 9.832], [2.164, 4.24, 9.145], [4.516, 2.015, 8.498], [4.729, 5.845, 14.422], [9.978, 0.842, 7.442], [9.97, 1.032, 5.826], [5.452, 10.163, 7.542], [8.366, 7.775, 5.403], [2.58, 2.869, 10.003], [2.732, 6.909, 7.099], [10.099, 9.854, 14.515], [0.962, 0.732, 5.219], [3.433, 1.642, 15.902], [3.598, 0.148, 10.154], [8.795, 0.302, 14.593], [9.45, 2.54, 5.467], [2.49, 1.681, 6.956], [6.092, 9.366, 9.799], [7.912, 9.303, 5.744], [4.178, 2.49, 12.944], [7.814, 0.623, 8.979], [9.066, 6.73, 6.458], [6.78, 5.502, 11.584], [4.341, 6.862, 6.754], [4.889, 5.607, 5.849], [2.274, 1.2, 14.821], [9.337, 5.275, 5.776], [9.73, 3.69, 9.015], [7.602, 9.7, 14.594], [0.046, 7.358, 6.788], [2.236, 5.572, 10.111], [9.25, 4.755, 10.129], [7.828, 9.237, 7.378], [9.558, 9.464, 20.295], [1.499, 2.311, 17.78], [6.746, 3.924, 15.783], [0.171, 0.714, 20.016], [6.89, 7.713, 21.386], [5.739, 2.464, 21.825], [4.299, 2.462, 20.306], [2.93, 9.455, 21.768], [9.297, 2.549, 18.166], [0.486, 5.964, 21.831], [6.059, 0.657, 16.214], [5.739, 5.967, 21.825], [1.325, 4.328, 16.218], [6.746, 2.455, 17.88], [6.891, 4.214, 21.391], [2.929, 5.958, 21.779], [4.069, 2.384, 18.191], [0.172, 4.212, 20.019], [9.556, 2.464, 20.298], [2.844, 7.814, 17.709], [2.893, 0.712, 19.82], [5.419, 4.212, 20.009], [2.93, 2.454, 21.784], [1.479, 9.501, 17.97], [9.557, 5.964, 20.294], [0.886, 1.995, 14.822], [0.487, 2.461, 21.835], [4.076, 6.072, 18.122], [6.77, 9.273, 17.562], [2.98, 1.443, 13.349], [9.281, 9.459, 17.991], [5.259, 2.528, 16.4], [0.229, 9.214, 16.358], [6.797, 5.877, 17.733], [7.684, 0.59, 17.7], [5.42, 7.71, 20.0], [4.302, 5.96, 20.305], [2.896, 7.7, 19.82], [8.178, 2.467, 21.763], [7.936, 7.642, 17.591], [9.399, 7.555, 16.136], [4.177, 4.273, 16.397], [1.639, 7.709, 21.405], [1.637, 4.209, 21.411], [8.147, 4.214, 19.806], [4.294, 7.9, 16.225], [5.253, 6.081, 16.327], [8.146, 0.718, 19.806], [6.887, 0.714, 21.389], [9.318, 5.942, 18.194], [0.021, 2.699, 16.466], [8.178, 9.464, 21.756], [2.706, 4.187, 17.733], [1.409, 7.582, 16.179], [2.762, 0.617, 17.707], [2.894, 4.201, 19.827], [0.488, 9.461, 21.832], [4.304, 9.46, 20.297], [6.784, 7.45, 15.715], [1.639, 0.71, 21.407], [9.325, 4.331, 16.158], [0.175, 7.714, 20.01], [7.916, 4.148, 17.652], [5.739, 9.464, 21.818], [8.179, 5.968, 21.758], [4.0, 9.558, 18.194], [8.149, 7.712, 19.803], [8.997, 0.991, 16.134], [5.097, 9.5, 13.506], [5.417, 0.714, 20.004], [0.209, 5.956, 16.709], [5.789, 9.256, 15.442], [5.328, 2.362, 14.064], [4.268, 9.37, 8.964], [4.692, 1.948, 11.422], [8.314, 7.915, 14.566], [6.931, 4.01, 12.121], [5.086, 10.04, 11.613], [1.595, 5.969, 18.125], [7.287, 3.135, 13.909]]}, "structure_after_r2SCAN": {"cell_angstrom": [10.5, 10.5, 27.0], "elements": "O O O O O Si Si O Si Si Si O Si Si O O O Si O Si Si O O Si Si Si O O O O O Si O O O O O O O O Si O O O Si O O O O O O O O Si O O O Si Si O Si Si Si O Si O Si O O O O O Hf O O O Hf O Hf O O O O O O O Hf O O O Hf Hf O O O O Hf O O O O O O Hf Hf O Hf O Hf O O Hf O O Hf Hf O O Hf O Hf O Hf O Hf O Hf O O Hf O Hf O O Hf O O O O O O O Hf Hf O Li O Li O In O In", "tags": "10101100000011110010110100110001001100111010000101011100101101001011011021122222121211221221222121211111111222211122211221121112221212122121121111111111", "positions_angstrom": [[9.565, 7.464, 10.18], [6.463, 9.793, 5.165], [8.103, 6.325, 12.074], [7.145, 3.904, 5.546], [5.203, 6.159, 11.599], [9.438, 0.766, 8.985], [5.062, 9.721, 6.003], [4.737, 3.018, 6.089], [2.286, 0.317, 6.083], [1.471, 7.931, 7.352], [6.609, 5.971, 8.438], [3.157, 4.156, 7.819], [1.677, 6.469, 11.456], [9.386, 6.097, 11.069], [1.3, 8.198, 8.889], [2.797, 6.404, 12.583], [5.326, 6.929, 8.064], [5.747, 4.28, 6.281], [1.328, 8.08, 11.264], [3.699, 2.698, 7.279], [0.282, 8.543, 10.088], [8.43, 1.533, 13.161], [3.79, 0.089, 5.447], [4.18, 5.571, 12.742], [8.681, 3.822, 6.114], [6.807, 9.943, 8.432], [3.736, 4.02, 12.455], [1.962, 10.271, 15.19], [4.597, 8.189, 5.893], [6.177, 4.528, 7.832], [0.676, 4.201, 8.458], [3.772, 1.732, 9.928], [8.748, 3.639, 7.734], [8.982, 10.395, 5.226], [0.241, 5.868, 11.942], [6.958, 5.89, 9.943], [1.889, 9.407, 6.794], [8.011, 6.479, 7.717], [9.802, 2.2, 9.65], [10.157, 10.03, 9.813], [2.156, 4.234, 9.15], [4.516, 2.015, 8.498], [5.024, 5.772, 14.034], [9.978, 0.842, 7.442], [9.97, 1.032, 5.826], [5.452, 10.163, 7.542], [8.366, 7.775, 5.403], [2.55, 2.842, 9.967], [2.732, 6.909, 7.099], [10.046, 9.851, 14.02], [0.962, 0.732, 5.219], [3.44, 1.588, 15.496], [3.54, 0.132, 10.085], [8.733, 0.284, 14.144], [9.45, 2.54, 5.467], [2.49, 1.681, 6.956], [6.097, 9.358, 9.78], [7.912, 9.303, 5.744], [4.249, 2.516, 12.699], [7.805, 0.636, 8.955], [9.066, 6.73, 6.458], [6.713, 5.578, 11.506], [4.341, 6.862, 6.754], [4.889, 5.607, 5.849], [2.293, 1.156, 14.4], [9.337, 5.275, 5.776], [9.728, 3.7, 9.024], [7.537, 9.691, 14.226], [0.046, 7.358, 6.788], [2.185, 5.561, 10.126], [9.272, 4.762, 10.147], [7.828, 9.237, 7.378], [9.577, 9.476, 19.838], [1.489, 2.304, 17.305], [6.698, 4.016, 15.48], [0.19, 0.726, 19.559], [6.909, 7.725, 20.929], [5.758, 2.476, 21.368], [4.318, 2.474, 19.849], [2.949, 9.467, 21.311], [9.312, 2.548, 17.692], [0.505, 5.976, 21.374], [6.091, 0.692, 15.873], [5.758, 5.979, 21.368], [1.304, 4.315, 15.755], [6.76, 2.489, 17.504], [6.91, 4.226, 20.934], [2.948, 5.97, 21.322], [4.048, 2.406, 17.755], [0.191, 4.224, 19.562], [9.575, 2.476, 19.841], [2.819, 7.789, 17.246], [2.912, 0.724, 19.363], [5.438, 4.224, 19.553], [2.949, 2.466, 21.327], [1.473, 9.475, 17.489], [9.576, 5.976, 19.837], [0.919, 1.97, 14.358], [0.506, 2.473, 21.378], [4.07, 6.039, 17.703], [6.795, 9.292, 17.208], [3.056, 1.423, 12.962], [9.306, 9.473, 17.504], [5.248, 2.534, 16.052], [0.219, 9.2, 15.855], [6.825, 5.893, 17.394], [7.714, 0.634, 17.274], [5.439, 7.722, 19.543], [4.321, 5.972, 19.848], [2.915, 7.712, 19.363], [8.197, 2.48, 21.306], [7.973, 7.656, 17.166], [9.393, 7.554, 15.65], [4.122, 4.269, 15.94], [1.658, 7.721, 20.948], [1.656, 4.221, 20.954], [8.166, 4.226, 19.349], [4.282, 7.809, 15.813], [5.306, 6.021, 15.993], [8.165, 0.73, 19.349], [6.906, 0.726, 20.932], [9.354, 5.932, 17.711], [0.024, 2.688, 15.985], [8.197, 9.476, 21.299], [2.675, 4.181, 17.288], [1.408, 7.575, 15.689], [2.73, 0.59, 17.279], [2.913, 4.214, 19.37], [0.507, 9.474, 21.376], [4.322, 9.472, 19.84], [6.79, 7.46, 15.391], [1.658, 0.722, 20.95], [9.286, 4.295, 15.634], [0.194, 7.726, 19.554], [7.943, 4.166, 17.236], [5.758, 9.476, 21.362], [8.198, 5.98, 21.301], [4.02, 9.571, 17.683], [8.168, 7.724, 19.347], [8.984, 1.023, 15.651], [4.951, 9.477, 13.368], [5.436, 0.726, 19.547], [0.211, 5.957, 16.2], [5.758, 9.25, 15.238], [5.391, 2.385, 13.804], [4.28, 9.342, 8.966], [4.811, 1.959, 11.214], [8.207, 7.878, 14.146], [6.834, 4.072, 11.964], [5.069, 10.1, 11.536], [1.587, 5.981, 17.63], [7.375, 3.176, 13.692]]}, "run_times": ["melt and quench of 2 cells with the learned potential PET-MAD, 64 runs (152 atoms): 3,425 to 6,943 s each on 4 vCPUs (AMD EPYC, Intel Xeon).", "r²SCAN relaxation, 128 runs (152 atoms): 103 to 882 s each on 16 vCPUs (AMD EPYC, Intel Xeon).", "HSE06 single point, 4 runs (152 atoms): 341 to 690 s each on 16 vCPUs (AMD EPYC, Intel Xeon)."]}